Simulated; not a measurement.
{"material": "amorphous Y₀.₇Nb₀.₃O₁.₈ on In₂AsP", "family": "amorphous insulators on silicon, germanium and other cubic channels", "design": {"channel": "In2AsP", "host": "Y", "guest": "Nb", "share": 0.3, "nitrogen": 0}, "what": "one periodic stack of amorphous Y₀.₇Nb₀.₃O₁.₈ and In₂AsP(001), with two interfaces", "formula": "In48Nb15Y35As20O102P20", "method": "A stack is periodic, with two abrupt interfaces on In₂AsP(001), and has no native oxide, interlayer, hydrogen or fixed charge. Both of the channel's faces end in In. The insulator has just enough extra anions to take the electrons of the faces' cut bonds. The channel is an unstrained, ordered cell of eight atoms, and not a random alloy. The insulator was melted and quenched between the faces by the learned potential PET-MAD, with every mass set to 25 u, under restraints that keep the channel whole, its back bonds free of anions, the anions apart and the film unpolarised. Then r²SCAN relaxed it for up to about eight steps at one k-point, with the channel's inner planes held, and lined up the two sides by the potentials at their atoms. The insulator's edges are medians over 6 cells of the glass alone, which PET-MAD quenched and r²SCAN relaxed. They are from PBE0 with 1/ε∞ of exact exchange, in one snapshot of PET-MAD's zero-point and 300 K vibrations. The channel's edges are HSE06's at r²SCAN's lattice, with the valence edge raised as spin–orbit coupling raises r²SCAN's. The code is our DFT code, but for the channel's lattice and spin–orbit shift and the glass's ε∞, which are VASP's.", "check_against_measurements": {"summary": "This method failed its check, against internal photoemission from one group on 12 channels and photoemission from seven groups on silicon. Between channels, a change in the insulator's conduction edge over the channel's valence edge was 0.68 eV off (root mean square), where 0.5 was allowed and predicting no change gives 0.70. A change of insulator was 0.69 eV off for electrons, against 0.64, and 0.87 for holes, against 0.92. Without silica, both were about twice as far off as predicting no change. Against internal photoemission, the conduction edges of insulators other than silica lay 0.5 eV too low on silicon, on average, and 0.5 eV too high on germanium. Barriers for holes were 0.7 eV too high on average, and Al₂O₃'s and HfO₂'s on silicon 0.9 to 2.3 eV too high. Nine of the alloy channels weren't compared, SiGe among them. The channel's gap, which the barrier for electrons subtracts, is unchecked, as are the density, the permittivity and the bonds.", "properties": {}}, "caveats": ["The potential feels no long-range field, and it sets where the ions near the interface end up, and so the interface's dipole. Melting eight pairs again in r²SCAN moved their mean barriers by up to 0.7 eV, and the standard errors leave that out.", "A stack has a gap if r²SCAN gives it over 0.3 eV at its one k-point. The others are averaged in, and the mean is unsound if they are the majority.", "By our own rule, a cell is partly crystallised if its cations' strongest Bragg peak is over half a perfect crystal's. Glassy ones have 0.15 to 0.4 of it, and some lie between.", "The hybrid's gaps of these glasses can miss those of real films by about 2 eV either way. Silica's is 9.9 eV against a measured 8.9 (Afanas'ev and Stesmans, 2000)."], "this_stack": {"electron_barrier_ev": 2.348, "hole_barrier_ev": 2.326, "r2scan_gap_at_one_k_point_ev": 1.491}, "mean_of_all_stacks": {"electron_barrier_ev": 2.552, "hole_barrier_ev": 2.122, "percent_with_a_gap": 100.0}, "partly_crystallised": false, "strongest_bragg_peak_of_the_cations": 0.355, "mean_atom_of_the_channel_faces": {"bonds_to_insulator_anions": 2.25, "bonds_to_insulator_cations": 0.125, "bonds_along_the_face": 0.0, "share_with_under_four_bonds": 0.125}, "largest_force_left_ev_angstrom": 0.051, "quench_ps": 13.8, "structure_from_learned_potential": {"lattice_angstrom": [[12.012, 0.0, 0.0], [0.0, 12.012, 0.0], [0.0, 0.0, 33.842]], "sites_fractional": [["In", 0.0199, 0.0531, 0.4452], ["In", 0.2583, 0.2794, 0.4479], ["In", 0.0125, 0.5247, 0.4406], ["In", 0.2192, 0.7341, 0.4302], ["In", 0.5162, 0.0241, 0.4424], ["In", 0.7489, 0.2544, 0.4374], ["In", 0.5269, 0.4918, 0.4532], ["In", 0.7446, 0.747, 0.4585], ["P", 0.1305, 0.3873, 0.4006], ["As", 0.3703, 0.1342, 0.4], ["P", 0.1172, 0.8926, 0.3987], ["As", 0.392, 0.6258, 0.4052], ["P", 0.6272, 0.3822, 0.3968], ["As", 0.881, 0.1334, 0.3943], ["P", 0.633, 0.877, 0.4053], ["As", 0.8682, 0.6405, 0.401], ["In", 0.014, 0.2612, 0.3538], ["In", 0.2507, 0.0031, 0.3544], ["In", 0.0038, 0.754, 0.3549], ["In", 0.2569, 0.5082, 0.356], ["In", 0.5057, 0.2514, 0.355], ["In", 0.7451, 0.9979, 0.3554], ["In", 0.5092, 0.7557, 0.3574], ["In", 0.7512, 0.5066, 0.355], ["P", 0.125, 0.125, 0.3106], ["As", 0.375, 0.375, 0.3106], ["P", 0.125, 0.625, 0.3106], ["As", 0.375, 0.875, 0.3106], ["P", 0.625, 0.125, 0.3106], ["As", 0.875, 0.375, 0.3106], ["P", 0.625, 0.625, 0.3106], ["As", 0.875, 0.875, 0.3106], ["In", 0.004, 0.0, 0.2662], ["In", 0.246, 0.25, 0.2662], ["In", 0.004, 0.5, 0.2662], ["In", 0.246, 0.75, 0.2662], ["In", 0.504, 0.0, 0.2662], ["In", 0.746, 0.25, 0.2662], ["In", 0.504, 0.5, 0.2662], ["In", 0.746, 0.75, 0.2662], ["P", 0.125, 0.375, 0.2218], ["As", 0.375, 0.125, 0.2218], ["P", 0.125, 0.875, 0.2218], ["As", 0.375, 0.625, 0.2218], ["P", 0.625, 0.375, 0.2218], ["As", 0.875, 0.125, 0.2218], ["P", 0.625, 0.875, 0.2218], ["As", 0.875, 0.625, 0.2218], ["In", 0.004, 0.25, 0.1775], ["In", 0.246, 0.0, 0.1775], ["In", 0.004, 0.75, 0.1775], ["In", 0.246, 0.5, 0.1775], ["In", 0.504, 0.25, 0.1775], ["In", 0.746, 0.0, 0.1775], ["In", 0.504, 0.75, 0.1775], ["In", 0.746, 0.5, 0.1775], ["P", 0.125, 0.125, 0.1331], ["As", 0.375, 0.375, 0.1331], ["P", 0.125, 0.625, 0.1331], ["As", 0.375, 0.875, 0.1331], ["P", 0.625, 0.125, 0.1331], ["As", 0.875, 0.375, 0.1331], ["P", 0.625, 0.625, 0.1331], ["As", 0.875, 0.875, 0.1331], ["In", 0.0099, 0.9909, 0.0872], ["In", 0.2489, 0.2447, 0.0909], ["In", 0.0072, 0.4994, 0.0895], ["In", 0.2427, 0.7584, 0.0861], ["In", 0.5025, 0.9961, 0.0884], ["In", 0.7479, 0.2521, 0.09], ["In", 0.5069, 0.5004, 0.0899], ["In", 0.7459, 0.7524, 0.0867], ["P", 0.1337, 0.3728, 0.0469], ["As", 0.3729, 0.1258, 0.0439], ["P", 0.1386, 0.8916, 0.0379], ["As", 0.3802, 0.625, 0.0452], ["P", 0.6357, 0.3822, 0.0465], ["As", 0.8691, 0.1217, 0.044], ["P", 0.6161, 0.8742, 0.0418], ["As", 0.8841, 0.6242, 0.0447], ["In", 0.027, 0.2288, 0.0095], ["In", 0.2623, 0.072, 0.9798], ["In", 0.0302, 0.7381, 0.0037], ["In", 0.2744, 0.4753, 0.0029], ["In", 0.4999, 0.2667, 0.006], ["In", 0.7047, 0.0331, 0.0023], ["In", 0.5383, 0.7001, 0.9992], ["In", 0.7498, 0.5084, 0.0002], ["O", 0.9241, 0.7615, 0.4878], ["O", 0.4122, 0.3037, 0.6759], ["Y", 0.4229, 0.4575, 0.9176], ["O", 0.2795, 0.9492, 0.662], ["O", 0.2204, 0.5034, 0.7616], ["O", 0.5044, 0.2001, 0.5603], ["O", 0.2424, 0.4576, 0.9387], ["O", 0.0227, 0.1579, 0.5536], ["Y", 0.1139, 0.128, 0.7473], ["O", 0.0212, 0.7148, 0.9422], ["O", 0.8679, 0.595, 0.8807], ["O", 0.3956, 0.3792, 0.464], ["O", 0.0845, 0.9566, 0.7307], ["O", 0.6925, 0.8499, 0.5046], ["O", 0.6546, 0.6561, 0.7103], ["Y", 0.054, 0.6367, 0.5274], ["O", 0.0908, 0.893, 0.8754], ["Y", 0.9154, 0.9746, 0.7057], ["O", 0.2111, 0.5695, 0.5497], ["O", 0.4668, 0.8889, 0.5881], ["Y", 0.4759, 0.2816, 0.8355], ["O", 0.6917, 0.2033, 0.6186], ["O", 0.8795, 0.3537, 0.7751], ["O", 0.7068, 0.6754, 0.6187], ["O", 0.4323, 0.555, 0.7275], ["O", 0.7778, 0.6375, 0.5482], ["Y", 0.5225, 0.8994, 0.8318], ["Y", 0.1634, 0.8323, 0.6947], ["Y", 0.5116, 0.1251, 0.9163], ["Nb", 0.2246, 0.9601, 0.8849], ["O", 0.569, 0.7376, 0.8679], ["O", 0.0905, 0.1993, 0.4711], ["O", 0.8224, 0.3088, 0.4891], ["O", 0.4713, 0.7154, 0.7969], ["O", 0.5131, 0.1009, 0.8468], ["O", 0.1714, 0.1993, 0.6271], ["Y", 0.271, 0.8882, 0.6034], ["O", 0.8687, 0.9026, 0.5574], ["O", 0.6523, 0.4172, 0.6368], ["Nb", 0.278, 0.5953, 0.7199], ["O", 0.8635, 0.5636, 0.6563], ["Y", 0.6977, 0.814, 0.5699], ["Nb", 0.8095, 0.7164, 0.7758], ["O", 0.5941, 0.4035, 0.504], ["O", 0.7063, 0.1088, 0.8978], ["O", 0.8171, 0.3337, 0.6796], ["Nb", 0.5241, 0.6079, 0.8325], ["O", 0.7396, 0.0657, 0.6954], ["Y", 0.2224, 0.3894, 0.8143], ["O", 0.966, 0.6438, 0.5937], ["O", 0.8609, 0.5905, 0.7485], ["Nb", 0.613, 0.0065, 0.7311], ["O", 0.4934, 0.0908, 0.7178], ["O", 0.7982, 0.8411, 0.7406], ["O", 0.259, 0.6884, 0.9249], ["Y", 0.0272, 0.5068, 0.75], ["Nb", 0.4773, 0.0344, 0.5642], ["O", 0.9278, 0.2487, 0.6152], ["Y", 0.2045, 0.3458, 0.6683], ["O", 0.8849, 0.0103, 0.4858], ["O", 0.5928, 0.1449, 0.976], ["O", 0.5089, 0.0214, 0.5078], ["Y", 0.7003, 0.6386, 0.9127], ["Y", 0.7938, 0.2284, 0.732], ["O", 0.9472, 0.1422, 0.7301], ["O", 0.1273, 0.4417, 0.6142], ["O", 0.9491, 0.8112, 0.6739], ["Y", 0.6582, 0.0241, 0.6366], ["O", 0.3232, 0.3524, 0.8681], ["O", 0.1021, 0.2656, 0.7905], ["O", 0.5013, 0.6343, 0.9418], ["O", 0.3619, 0.3875, 0.5924], ["O", 0.2666, 0.9427, 0.938], ["O", 0.1407, 0.599, 0.9914], ["Nb", 0.9661, 0.292, 0.8195], ["O", 0.6965, 0.9396, 0.8461], ["Y", 0.9914, 0.2987, 0.5125], ["Y", 0.1893, 0.1079, 0.5255], ["O", 0.1675, 0.3269, 0.5364], ["O", 0.1012, 0.9698, 0.4938], ["Y", 0.7624, 0.7676, 0.6753], ["Y", 0.064, 0.5876, 0.6526], ["Nb", 0.9685, 0.8882, 0.5143], ["Nb", 0.8209, 0.5823, 0.5991], ["Nb", 0.9835, 0.4925, 0.873], ["O", 0.5552, 0.9275, 0.9155], ["O", 0.1158, 0.654, 0.7148], ["O", 0.0688, 0.3246, 0.8654], ["Nb", 0.7089, 0.9423, 0.9057], ["O", 0.3191, 0.0322, 0.5631], ["O", 0.1246, 0.1763, 0.9645], ["O", 0.7911, 0.8046, 0.9009], ["O", 0.4235, 0.4022, 0.9806], ["O", 0.813, 0.4289, 0.5798], ["O", 0.6621, 0.2933, 0.8309], ["O", 0.9635, 0.4873, 0.5008], ["Nb", 0.139, 0.5989, 0.934], ["O", 0.6872, 0.1075, 0.7675], ["O", 0.0693, 0.8089, 0.5482], ["O", 0.2226, 0.196, 0.7065], ["O", 0.3505, 0.8872, 0.861], ["O", 0.0383, 0.4756, 0.816], ["O", 0.6323, 0.1484, 0.4656], ["O", 0.7788, 0.9646, 0.9544], ["O", 0.2598, 0.5312, 0.6714], ["Nb", 0.0445, 0.129, 0.6094], ["Y", 0.4913, 0.252, 0.4996], ["O", 0.5264, 0.47, 0.8026], ["Y", 0.7554, 0.477, 0.5105], ["O", 0.4041, 0.5888, 0.8671], ["O", 0.9646, 0.0326, 0.6443], ["O", 0.0266, 0.4657, 0.9249], ["Y", 0.713, 0.1153, 0.8317], ["O", 0.0885, 0.6179, 0.876], ["O", 0.3228, 0.1785, 0.4923], ["Y", 0.7189, 0.4452, 0.8011], ["Y", 0.2018, 0.2691, 0.9104], ["O", 0.4844, 0.0985, 0.6261], ["O", 0.1466, 0.7689, 0.6331], ["O", 0.6496, 0.0024, 0.5698], ["O", 0.6057, 0.8897, 0.6901], ["Y", 0.4677, 0.3779, 0.7371], ["O", 0.6912, 0.6418, 0.8015], ["O", 0.2113, 0.1081, 0.874], ["O", 0.1259, 0.6383, 0.4666], ["O", 0.6566, 0.3807, 0.74], ["O", 0.6709, 0.5932, 0.4689], ["O", 0.696, 0.665, 0.9803], ["O", 0.1143, 0.9905, 0.5917], ["O", 0.0637, 0.4336, 0.6946], ["O", 0.7683, 0.8837, 0.6263], ["Y", 0.7171, 0.4946, 0.6919], ["Y", 0.9834, 0.8583, 0.6114], ["O", 0.9111, 0.7497, 0.8131], ["O", 0.5319, 0.3078, 0.9018], ["O", 0.3497, 0.1763, 0.9398], ["Nb", 0.79, 0.3171, 0.6257], ["Y", 0.3575, 0.1097, 0.6746], ["Y", 0.5089, 0.7405, 0.7332], ["Y", 0.5085, 0.2958, 0.618], ["Y", 0.7069, 0.3522, 0.8947], ["Nb", 0.2258, 0.4301, 0.5716], ["O", 0.7405, 0.4619, 0.9424], ["O", 0.6363, 0.5128, 0.8687], ["O", 0.8588, 0.3866, 0.8539], ["O", 0.3681, 0.3084, 0.7842], ["Y", 0.4149, 0.7541, 0.9056], ["O", 0.556, 0.9017, 0.768], ["O", 0.8966, 0.1594, 0.8253], ["Y", 0.7139, 0.0254, 0.51], ["Y", 0.9614, 0.7622, 0.8794], ["O", 0.3237, 0.7489, 0.7179]]}, "structure_after_r2scan": {"lattice_angstrom": [[12.012, 0.0, 0.0], [0.0, 12.012, 0.0], [0.0, 0.0, 33.842]], "sites_fractional": [["In", 0.0141, 0.0385, 0.4442], ["In", 0.246, 0.2672, 0.4495], ["In", 0.0056, 0.5206, 0.4407], ["In", 0.2148, 0.7306, 0.4331], ["In", 0.5091, 0.0117, 0.4421], ["In", 0.7384, 0.2452, 0.4368], ["In", 0.5151, 0.4793, 0.4529], ["In", 0.7341, 0.7358, 0.4605], ["P", 0.1249, 0.3822, 0.4012], ["As", 0.3658, 0.1283, 0.4006], ["P", 0.115, 0.8857, 0.3985], ["As", 0.3858, 0.6224, 0.4062], ["P", 0.6214, 0.3774, 0.3963], ["As", 0.8761, 0.1289, 0.3945], ["P", 0.6293, 0.8694, 0.405], ["As", 0.8618, 0.6378, 0.4018], ["In", 0.009, 0.2568, 0.3544], ["In", 0.2475, 0.9995, 0.3545], ["In", 0.999, 0.7485, 0.3552], ["In", 0.2519, 0.5044, 0.357], ["In", 0.5009, 0.2459, 0.3552], ["In", 0.7417, 0.9944, 0.3559], ["In", 0.5049, 0.7514, 0.3576], ["In", 0.7481, 0.503, 0.3555], ["P", 0.125, 0.125, 0.3106], ["As", 0.375, 0.375, 0.3106], ["P", 0.125, 0.625, 0.3106], ["As", 0.375, 0.875, 0.3106], ["P", 0.625, 0.125, 0.3106], ["As", 0.875, 0.375, 0.3106], ["P", 0.625, 0.625, 0.3106], ["As", 0.875, 0.875, 0.3106], ["In", 0.004, 0.0, 0.2662], ["In", 0.246, 0.25, 0.2662], ["In", 0.004, 0.5, 0.2662], ["In", 0.246, 0.75, 0.2662], ["In", 0.504, 0.0, 0.2662], ["In", 0.746, 0.25, 0.2662], ["In", 0.504, 0.5, 0.2662], ["In", 0.746, 0.75, 0.2662], ["P", 0.125, 0.375, 0.2218], ["As", 0.375, 0.125, 0.2218], ["P", 0.125, 0.875, 0.2218], ["As", 0.375, 0.625, 0.2218], ["P", 0.625, 0.375, 0.2218], ["As", 0.875, 0.125, 0.2218], ["P", 0.625, 0.875, 0.2218], ["As", 0.875, 0.625, 0.2218], ["In", 0.004, 0.25, 0.1775], ["In", 0.246, 0.0, 0.1775], ["In", 0.004, 0.75, 0.1775], ["In", 0.246, 0.5, 0.1775], ["In", 0.504, 0.25, 0.1775], ["In", 0.746, 0.0, 0.1775], ["In", 0.504, 0.75, 0.1775], ["In", 0.746, 0.5, 0.1775], ["P", 0.125, 0.125, 0.1331], ["As", 0.375, 0.375, 0.1331], ["P", 0.125, 0.625, 0.1331], ["As", 0.375, 0.875, 0.1331], ["P", 0.625, 0.125, 0.1331], ["As", 0.875, 0.375, 0.1331], ["P", 0.625, 0.625, 0.1331], ["As", 0.875, 0.875, 0.1331], ["In", 0.0091, 0.9915, 0.0865], ["In", 0.2504, 0.2423, 0.0905], ["In", 0.0043, 0.5019, 0.0892], ["In", 0.2438, 0.7567, 0.0855], ["In", 0.5024, 0.9953, 0.0877], ["In", 0.7481, 0.2503, 0.0899], ["In", 0.505, 0.5013, 0.0893], ["In", 0.7455, 0.751, 0.0861], ["P", 0.1298, 0.3701, 0.0479], ["As", 0.3673, 0.1179, 0.0429], ["P", 0.1358, 0.8883, 0.0362], ["As", 0.3746, 0.6197, 0.043], ["P", 0.6327, 0.3787, 0.0463], ["As", 0.864, 0.1182, 0.0431], ["P", 0.612, 0.8675, 0.0408], ["As", 0.88, 0.622, 0.0427], ["In", 0.0204, 0.23, 0.0099], ["In", 0.2461, 0.0535, 0.9808], ["In", 0.028, 0.7327, 0.001], ["In", 0.2682, 0.465, 0.0018], ["In", 0.4979, 0.2589, 0.0071], ["In", 0.7015, 0.0258, 0.0012], ["In", 0.5335, 0.6923, 0.9972], ["In", 0.7464, 0.5009, 0.9983], ["O", 0.9109, 0.7472, 0.4899], ["O", 0.3913, 0.2844, 0.6774], ["Y", 0.4098, 0.4392, 0.9164], ["O", 0.256, 0.9313, 0.6599], ["O", 0.204, 0.4804, 0.7596], ["O", 0.4826, 0.1886, 0.5608], ["O", 0.2301, 0.4395, 0.9388], ["O", 0.0055, 0.1456, 0.5514], ["Y", 0.0922, 0.1117, 0.7455], ["O", 0.0095, 0.6995, 0.9404], ["O", 0.8534, 0.5759, 0.8795], ["O", 0.385, 0.366, 0.4641], ["O", 0.0633, 0.9405, 0.7294], ["O", 0.6752, 0.8412, 0.5046], ["O", 0.6382, 0.6406, 0.7117], ["Y", 0.0385, 0.626, 0.5285], ["O", 0.0785, 0.87, 0.871], ["Y", 0.8938, 0.9579, 0.7046], ["O", 0.1973, 0.5605, 0.5514], ["O", 0.4968, 0.8792, 0.5881], ["Y", 0.4595, 0.2596, 0.8356], ["O", 0.6649, 0.1905, 0.6224], ["O", 0.8589, 0.3319, 0.7752], ["O", 0.6769, 0.6644, 0.617], ["O", 0.4131, 0.5374, 0.725], ["O", 0.7526, 0.6244, 0.547], ["Y", 0.51, 0.8877, 0.8332], ["Y", 0.1418, 0.8146, 0.6945], ["Y", 0.5008, 0.1068, 0.9172], ["Nb", 0.2066, 0.9419, 0.8849], ["O", 0.5531, 0.7199, 0.8656], ["O", 0.0827, 0.1851, 0.4705], ["O", 0.8097, 0.2933, 0.4898], ["O", 0.4477, 0.6897, 0.7949], ["O", 0.5005, 0.0801, 0.8471], ["O", 0.1454, 0.1917, 0.6232], ["Y", 0.2342, 0.8696, 0.6019], ["O", 0.8548, 0.9007, 0.5556], ["O", 0.6303, 0.4044, 0.6387], ["Nb", 0.2581, 0.5773, 0.7184], ["O", 0.8362, 0.5597, 0.6561], ["Y", 0.667, 0.807, 0.5697], ["Nb", 0.7886, 0.6946, 0.7736], ["O", 0.5826, 0.3883, 0.5028], ["O", 0.6944, 0.0943, 0.8975], ["O", 0.7998, 0.3201, 0.6795], ["Nb", 0.5078, 0.5888, 0.8304], ["O", 0.7171, 0.0474, 0.6948], ["Y", 0.2057, 0.3686, 0.8139], ["O", 0.9385, 0.6341, 0.5927], ["O", 0.8403, 0.566, 0.7473], ["Nb", 0.5933, 0.9855, 0.7309], ["O", 0.4712, 0.0674, 0.7182], ["O", 0.7803, 0.8212, 0.7392], ["O", 0.2454, 0.6653, 0.9221], ["Y", 0.0103, 0.4871, 0.749], ["Nb", 0.4688, 0.0238, 0.5632], ["O", 0.8985, 0.2308, 0.6124], ["Y", 0.1848, 0.332, 0.6662], ["O", 0.8765, 0.9905, 0.482], ["O", 0.5867, 0.1361, 0.9754], ["O", 0.4984, 0.0129, 0.5072], ["Y", 0.6853, 0.6216, 0.9106], ["Y", 0.7707, 0.21, 0.7312], ["O", 0.9244, 0.1247, 0.7295], ["O", 0.0987, 0.4317, 0.6128], ["O", 0.9279, 0.7947, 0.6732], ["Y", 0.6343, 0.0059, 0.6358], ["O", 0.3085, 0.3326, 0.8678], ["O", 0.0829, 0.2508, 0.788], ["O", 0.4925, 0.6196, 0.9407], ["O", 0.3327, 0.3704, 0.5979], ["O", 0.2337, 0.9246, 0.9387], ["O", 0.1309, 0.5883, 0.9902], ["Nb", 0.9494, 0.2732, 0.819], ["O", 0.6851, 0.9233, 0.8466], ["Y", 0.9812, 0.2864, 0.5101], ["Y", 0.1778, 0.0918, 0.5275], ["O", 0.1522, 0.3202, 0.5353], ["O", 0.092, 0.9567, 0.4944], ["Y", 0.7428, 0.7485, 0.6736], ["Y", 0.0359, 0.5757, 0.6522], ["Nb", 0.9576, 0.8768, 0.5145], ["Nb", 0.792, 0.5723, 0.5979], ["Nb", 0.9692, 0.4729, 0.872], ["O", 0.5476, 0.9107, 0.9168], ["O", 0.0946, 0.6361, 0.7147], ["O", 0.0564, 0.307, 0.864], ["Nb", 0.7001, 0.927, 0.9062], ["O", 0.312, 0.9959, 0.5604], ["O", 0.1152, 0.1675, 0.966], ["O", 0.7781, 0.7875, 0.9002], ["O", 0.4148, 0.3869, 0.9793], ["O", 0.7864, 0.417, 0.5805], ["O", 0.6455, 0.2735, 0.831], ["O", 0.9505, 0.4769, 0.4996], ["Nb", 0.1245, 0.5787, 0.9331], ["O", 0.6698, 0.0853, 0.7674], ["O", 0.0579, 0.7971, 0.5497], ["O", 0.197, 0.1786, 0.703], ["O", 0.3388, 0.8741, 0.8629], ["O", 0.0207, 0.4573, 0.8152], ["O", 0.6241, 0.1364, 0.4647], ["O", 0.775, 0.9529, 0.9536], ["O", 0.2385, 0.5174, 0.6694], ["Nb", 0.0186, 0.1189, 0.6076], ["Y", 0.4802, 0.2368, 0.499], ["O", 0.5074, 0.4482, 0.8019], ["Y", 0.7424, 0.4631, 0.5098], ["O", 0.3905, 0.5692, 0.8663], ["O", 0.9462, 0.0178, 0.6436], ["O", 0.0143, 0.4463, 0.9242], ["Y", 0.7012, 0.0978, 0.8315], ["O", 0.0735, 0.5979, 0.8748], ["O", 0.3092, 0.1665, 0.4945], ["Y", 0.7014, 0.4246, 0.8016], ["Y", 0.1891, 0.2478, 0.9102], ["O", 0.461, 0.0841, 0.6259], ["O", 0.1201, 0.7523, 0.6329], ["O", 0.6452, 0.0119, 0.5683], ["O", 0.585, 0.8698, 0.6899], ["Y", 0.4474, 0.3608, 0.7379], ["O", 0.6704, 0.6209, 0.8002], ["O", 0.1894, 0.0892, 0.8734], ["O", 0.1177, 0.6327, 0.4681], ["O", 0.637, 0.3606, 0.7402], ["O", 0.6609, 0.5802, 0.4677], ["O", 0.689, 0.6546, 0.9776], ["O", 0.0946, 0.9809, 0.5897], ["O", 0.0424, 0.4175, 0.6929], ["O", 0.7519, 0.8701, 0.6252], ["Y", 0.7004, 0.479, 0.694], ["Y", 0.9555, 0.847, 0.6109], ["O", 0.8898, 0.727, 0.8109], ["O", 0.5166, 0.2885, 0.9014], ["O", 0.3348, 0.1487, 0.938], ["Nb", 0.7644, 0.3041, 0.6263], ["Y", 0.3367, 0.0903, 0.6748], ["Y", 0.4884, 0.7226, 0.7321], ["Y", 0.4855, 0.2811, 0.6201], ["Y", 0.6917, 0.3326, 0.8949], ["Nb", 0.2045, 0.4199, 0.5727], ["O", 0.728, 0.4464, 0.9414], ["O", 0.6218, 0.4924, 0.8674], ["O", 0.8434, 0.3663, 0.854], ["O", 0.3496, 0.2857, 0.7845], ["Y", 0.4003, 0.7319, 0.9037], ["O", 0.5388, 0.8806, 0.7687], ["O", 0.8846, 0.1389, 0.8261], ["Y", 0.7106, 0.0162, 0.5092], ["Y", 0.9473, 0.7424, 0.8774], ["O", 0.3025, 0.7312, 0.717]]}, "definitions": "The barrier for holes is the channel's valence edge less the insulator's, and that for electrons is the insulator's conduction edge less the channel's. By our own rule, the glass's valence edge passes over one filled level for every 20 anions, which in oxides usually puts it 0.2 to 0.7 eV under the highest, and with nitrogen can put it further. Its conduction edge passes over up to as many empty levels that are spread over fewer than ten atoms.", "run_times": ["r²SCAN and HSE06 on the channel's crystal in our DFT code (8 atoms): 118 s on 16 vCPUs (AMD EPYC).", "melt, quench and vibrations of the glass with PET-MAD, 6 runs (101 atoms): 1,978 to 2,831 s each on 4 vCPUs (AMD EPYC).", "r²SCAN relaxation of the glass in our DFT code, 6 runs (101 atoms): 98 to 548 s each on 16 vCPUs (AMD EPYC, Intel Xeon).", "levels of the glass in our DFT code, once with HSE06 and twice with dielectric-dependent PBE0, 6 runs (101 atoms): 215 to 420 s each on 16 vCPUs (AMD EPYC, Intel Xeon).", "melt and quench of the insulator on the channel with PET-MAD, 10 runs (240 atoms): 745 to 1,573 s each on 16 vCPUs (AMD EPYC, Intel Xeon).", "r²SCAN relaxation of the stack in our DFT code, 10 runs (240 atoms): 264 to 1,631 s each on 16 vCPUs (AMD EPYC, Intel Xeon)."]}